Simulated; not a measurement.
{"formula": "PbIn2ThBr8", "space_group": "P2/m", "property": "Bader charges", "method": {"name": "r²SCAN+rVV10, with Bader's analysis of the density", "program": "our DFT code", "known_error": "In our tests on over 100 crystals, our DFT code's and VASP's mean charges of an element differed by 0.01 e in the median, and by about 0.3 e at most, in perchlorates, where our DFT code's match a calculation with all the electrons."}, "notes": ["A Bader charge is not an oxidation state: in a salt it's usually smaller, and in an alloy it also counts how the atoms share the space.", "Our own script averages the atoms' charges, and gives any maximum of the density on a bond between two like atoms of a non-metal or metalloid to those atoms.", "The values leave out spin–orbit coupling.", "The remaining notes are on the crystal's structure and ground state.", "Without spin–orbit coupling, the gap in r²SCAN+rVV10 of a halide of Tl or Pb is typically about 10% too narrow.", "With spin–orbit coupling a gap in r²SCAN+rVV10 is usually too narrow, so it needn't be nearer the real one than the gap without."], "caution": "The crystal's structure or ground state is in some doubt; see the notes after the results.", "values": {"mean_charges_e": {"Pb": 1.22, "In": 0.76, "Th": 2.44, "Br": -0.65}, "mean_basin_volumes_Å3": {"Pb": 26.1, "In": 32.2, "Th": 21.5, "Br": 40.9}}, "structure": {"cell": {"a": 7.5, "b": 8.935, "c": 6.842, "beta": 94.79}, "sites": [["Pb", "1a", 0, 0, 0], ["In", "2l", 0.5, 0.2422, 0.5], ["Th", "1b", 0, 0.5, 0], ["Br", "2m", 0.2286, 0, 0.3761], ["Br", "2n", 0.1968, 0.5, 0.3638], ["Br", "4o", 0.2307, 0.265, 0.8807]], "relaxed_in": "r²SCAN+rVV10", "starting_structure": "a calculated one from the Alexandria database"}, "ground_state": {"method": "r²SCAN+rVV10", "program": "our DFT code", "energy_above_hull_meV_per_atom": 83, "magnetic_order": "none"}, "notes_on_the_results": {"notes": ["The basins leave out 4% of the cell, where the density is under 0.001 electrons per bohr³.", "The remaining notes are on the crystal's structure and ground state.", "The crystal's relaxation moved far from the starting structure."]}, "run_times": {"this_property": ["Our DFT code, r²SCAN+rVV10 single point with Bader charges (12 atoms, 90 k-points): 14 s on 16 vCPUs (Intel Xeon)."]}}